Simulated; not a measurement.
{"material": "amorphous SiO₂/largely crystalline HfO₂ with an oxide layer of 75% Ba and 25% Ti", "family": "dipole layers between amorphous silica and largely crystalline hafnia", "design": {"dopant": "Ba", "codopant": "Ti", "share": 25}, "added_cations_1e14_per_cm2": {"Ba": 5.44, "Ti": 1.81}, "method": "Learned potentials made this structure. NEP89 quenched the two films, and PET-MAD relaxed them, and then, with every mass set to 25 u, melted the middle of the stack at 5000 K, held it at 3200 K for 4.5 ps, cooled it to 1400 K in 9 ps and then to 100 K, and relaxed it. r²SCAN at 500 eV (PAW, Γ point, dipole correction) then relaxed it for up to 12 steps, towards 0.12 eV/Å. Atoms tagged 0 stayed where the potentials put them, and those tagged 2 moved as one body. The undoped stacks' and crystalline oxides' values were calculated beforehand in the DFT code, with the same PAW files. A threshold shift is the vacuum step of a blank, which is the same stack with a layer of HfO₂, less this stack's.", "check_against_measurements": "This method missed its check: for six elements, differences between mean shifts were 0.32 V off, where 0.25 was allowed and predicting no change gives 0.44. That supports a large change's direction, and not its size. The other quantities are unchecked. No measured shift was compared for Ba. Measured with Ti alone, in other stacks: about +0.25 V for 1 nm of its oxide (Maeng et al., Applied Physics Letters 96, 082905, 2010).", "limits": "There is no silicon channel, gate metal or fixed charge, and the layer was put at the interface by hand. The potentials have no explicit long-range electrostatics. PET-MAD's energies favour large dipoles more than r²SCAN's do, so it probably exaggerates differences between layers. The slab's free faces can set its gap. The melt's height is fixed by an assumed volume for each oxide, which the added thickness mostly repeats.", "note": "This is one small glass. Its step scatters from glass to glass by 0.6 to 1.2 V, depending on the layer, so only the mean of many is a prediction. A state's shares are as the DFT code divides it among the atoms, and another division would give other shares.", "zero_of_the_shifts": "The blank only adds HfO₂ to HfO₂, which should shift nothing, yet its vacuum step lies 0.26 ± 0.05 V from that of the stack with no layer, for an unknown cause. So the zero of these shifts is unsure by about that much, and those from the blank were mostly more negative than the measured ones.", "threshold_shift_of_all_cells_V": {"mean": -1.033, "standard_error": 0.081, "cells": 127, "mean_from_the_stack_with_no_layer": -0.768}, "r2SCAN": {"vacuum_step_hafnia_less_silica_eV": -0.056, "slab_gap_eV": 3.597, "highest_filled_state_shares": {"Si": 0.0, "O": 0.94, "Hf": 0.04, "Ba": 0.02, "Ti": 0.0}, "lowest_empty_state_shares": {"Si": 0.03, "O": 0.48, "Hf": 0.01, "Ba": 0.32, "Ti": 0.15}, "threshold_shift_V": -1.484, "largest_force_left_eV_per_angstrom": 0.102, "dopants": {"Ba": {"effective_coordination_number": 5.42, "oxygen_bond_angstrom": 2.697, "share_of_its_oxygens_on_Si": 0.29, "share_of_its_oxygens_on_Hf": 0.68}, "Ti": {"effective_coordination_number": 3.65, "oxygen_bond_angstrom": 1.804, "share_of_its_oxygens_on_Si": 0.38, "share_of_its_oxygens_on_Hf": 0.38}}, "Si_O_Si_bridges": 45, "oxygens_on_one_Si": 6, "O_O_bonds": 0}, "structure_from_the_learned_potentials": {"cell_angstrom": [10.5, 10.5, 30.0], "elements": "Si O Si O O O O Si Si Si O Si Si O O O O O Si O O O Si Si O O Si O O Si Si O Si O O O O O Si O O Si O O O O O Si Si O O O O Si Si O O O O O O Si Si O O O O Si O Si O O O Hf Hf O Hf Hf O Hf Hf O O O O O O O O O Hf Hf Hf O O O O O O O Hf Hf Hf Hf O O O O Hf O O O Hf O O Hf O O O O O Hf O O O O O Hf O O O O Hf O Hf Hf Hf Hf O O O O O Hf O Ba Ba O O O O O O O Ba O Ba Ti Ba Ba O Ti", "tags": "111110010000110110011101010101100001001110000101001011000001110010111011222111211211211111222111121211121212111112122212112122121112111112111221111111111111111111", "positions_angstrom": [[6.373, 6.803, 9.791], [9.386, 9.79, 12.623], [1.422, 4.36, 10.726], [3.438, 1.34, 12.284], [5.053, 9.967, 11.395], [4.228, 0.771, 6.183], [3.615, 0.023, 8.538], [0.118, 6.864, 10.322], [8.544, 1.323, 6.299], [1.654, 8.799, 6.803], [7.317, 7.693, 6.28], [6.32, 3.353, 6.335], [8.772, 8.295, 12.368], [6.952, 3.474, 10.409], [10.498, 6.438, 8.724], [6.959, 6.023, 11.053], [9.298, 7.611, 10.978], [3.289, 8.769, 6.634], [4.272, 9.977, 7.153], [6.441, 8.389, 9.756], [9.218, 1.98, 12.359], [0.158, 8.73, 15.916], [1.027, 1.058, 6.014], [5.798, 2.952, 9.394], [3.034, 5.487, 8.2], [5.02, 1.767, 10.172], [7.544, 6.204, 6.923], [9.075, 7.447, 13.699], [8.376, 9.32, 8.163], [4.907, 1.1, 11.634], [6.655, 4.528, 11.67], [3.107, 3.1, 7.309], [0.102, 6.146, 7.144], [7.594, 2.522, 5.75], [7.888, 10.376, 5.883], [7.862, 4.242, 12.718], [9.104, 5.886, 6.616], [1.35, 9.315, 8.345], [1.997, 1.575, 11.618], [9.749, 0.372, 10.195], [1.394, 7.723, 10.691], [2.081, 4.222, 7.844], [1.308, 1.248, 7.62], [0.946, 4.78, 6.837], [2.177, 1.953, 5.236], [1.548, 3.13, 11.775], [8.712, 1.345, 7.943], [6.53, 9.484, 10.895], [7.343, 9.203, 6.883], [6.665, 4.953, 6.342], [5.289, 4.591, 12.473], [1.139, 9.95, 5.756], [6.015, 1.495, 12.709], [3.831, 5.407, 9.58], [8.544, 0.18, 9.067], [5.803, 9.532, 7.275], [6.145, 2.661, 7.814], [0.892, 7.412, 6.495], [7.179, 6.339, 8.502], [9.901, 4.041, 14.252], [1.385, 3.735, 9.235], [8.846, 3.178, 13.401], [2.012, 0.276, 8.731], [4.918, 3.121, 5.498], [2.818, 5.225, 10.842], [10.025, 1.533, 5.654], [1.948, 1.032, 10.121], [9.878, 0.586, 11.825], [4.778, 4.171, 9.38], [3.613, 2.255, 6.009], [4.724, 6.703, 9.852], [7.287, 0.218, 10.139], [2.066, 9.581, 22.915], [9.072, 7.91, 24.045], [0.333, 5.473, 22.437], [0.301, 6.236, 20.429], [9.087, 2.582, 21.799], [0.41, 2.876, 18.659], [9.081, 4.483, 22.942], [3.796, 5.406, 18.222], [5.5, 7.765, 20.294], [7.322, 6.664, 24.173], [1.679, 4.536, 18.308], [7.406, 1.027, 21.593], [5.57, 1.517, 23.619], [0.912, 0.674, 12.378], [10.449, 2.976, 16.648], [5.728, 6.811, 18.508], [0.537, 0.955, 17.969], [1.989, 7.164, 18.465], [3.813, 0.182, 23.452], [7.314, 0.181, 23.464], [5.569, 7.918, 24.039], [3.983, 0.954, 17.824], [3.835, 3.586, 21.411], [0.208, 5.354, 11.053], [1.92, 1.925, 19.87], [3.824, 9.104, 24.755], [0.293, 8.798, 20.732], [9.072, 1.513, 23.635], [0.293, 0.163, 19.786], [0.237, 6.07, 18.384], [3.822, 0.292, 19.668], [3.832, 5.476, 22.435], [5.509, 4.272, 18.886], [2.071, 1.517, 23.617], [3.758, 6.234, 20.382], [2.061, 7.011, 22.238], [7.217, 5.274, 18.53], [3.779, 1.057, 21.624], [2.102, 9.731, 19.25], [7.225, 8.808, 20.703], [2.092, 2.598, 21.823], [5.583, 4.49, 22.932], [9.408, 1.969, 19.802], [0.311, 0.179, 23.462], [5.563, 7.01, 22.233], [3.822, 6.662, 24.176], [7.595, 5.878, 16.527], [0.318, 9.099, 24.764], [6.901, 10.2, 15.021], [7.164, 0.232, 19.637], [7.312, 9.102, 24.764], [7.055, 0.88, 17.774], [2.082, 4.487, 22.934], [0.323, 6.659, 24.182], [7.337, 3.56, 21.38], [7.337, 5.474, 22.435], [0.342, 3.615, 21.323], [5.556, 1.708, 19.849], [7.261, 3.519, 17.178], [5.571, 9.582, 22.903], [5.451, 2.396, 17.714], [3.84, 8.846, 20.771], [8.941, 4.22, 16.23], [8.981, 7.905, 20.372], [5.576, 2.601, 21.801], [2.068, 7.913, 24.044], [3.856, 6.417, 16.54], [4.001, 3.788, 16.992], [0.311, 1.014, 21.674], [9.075, 7.006, 22.237], [9.066, 9.577, 22.918], [2.115, 7.876, 20.365], [8.994, 9.818, 19.204], [1.906, 4.283, 15.39], [2.661, 8.97, 16.743], [5.502, 9.58, 19.12], [9.356, 4.495, 18.411], [5.356, 2.089, 15.575], [7.397, 6.138, 20.47], [1.596, 6.986, 14.231], [8.971, 7.143, 18.53], [10.405, 5.855, 16.258], [5.573, 4.805, 15.055], [8.037, 2.489, 14.695], [9.34, 0.536, 16.273], [6.489, 1.298, 14.501], [3.149, 7.672, 12.195], [7.025, 8.416, 16.884], [7.204, 8.724, 12.154], [0.01, 7.266, 14.94]]}, "structure_after_r2SCAN": {"cell_angstrom": [10.5, 10.5, 30.0], "elements": "Si O Si O O O O Si Si Si O Si Si O O O O O Si O O O Si Si O O Si O O Si Si O Si O O O O O Si O O Si O O O O O Si Si O O O O Si Si O O O O O O Si Si O O O O Si O Si O O O Hf Hf O Hf Hf O Hf Hf O O O O O O O O O Hf Hf Hf O O O O O O O Hf Hf Hf Hf O O O O Hf O O O Hf O O Hf O O O O O Hf O O O O O Hf O O O O Hf O Hf Hf Hf Hf O O O O O Hf O Ba Ba O O O O O O O Ba O Ba Ti Ba Ba O Ti", "tags": "111110010000110110011101010101100001001110000101001011000001110010111011222111211211211111222111121211121212111112122212112122121112111112111221111111111111111111", "positions_angstrom": [[6.388, 6.794, 9.802], [9.469, 9.756, 12.556], [1.46, 4.362, 10.733], [3.517, 1.348, 12.281], [5.081, 9.954, 11.368], [4.228, 0.771, 6.183], [3.615, 0.023, 8.538], [0.133, 6.857, 10.317], [8.544, 1.323, 6.299], [1.654, 8.799, 6.803], [7.317, 7.693, 6.28], [6.32, 3.353, 6.335], [8.83, 8.261, 12.354], [7.04, 3.461, 10.32], [10.498, 6.438, 8.724], [6.953, 5.994, 11.059], [9.299, 7.589, 10.936], [3.289, 8.769, 6.634], [4.272, 9.977, 7.153], [6.482, 8.377, 9.778], [9.322, 1.96, 12.113], [0.368, 8.447, 15.763], [1.027, 1.058, 6.014], [5.825, 2.96, 9.385], [3.034, 5.487, 8.2], [5.043, 1.775, 10.151], [7.544, 6.204, 6.923], [9.189, 7.375, 13.636], [8.376, 9.32, 8.163], [4.98, 1.092, 11.609], [6.741, 4.458, 11.621], [3.107, 3.1, 7.309], [0.102, 6.146, 7.144], [7.594, 2.522, 5.75], [7.888, 10.376, 5.883], [7.972, 4.18, 12.643], [9.104, 5.886, 6.616], [1.35, 9.315, 8.345], [2.072, 1.576, 11.611], [9.825, 0.276, 10.108], [1.4, 7.726, 10.677], [2.081, 4.222, 7.844], [1.308, 1.248, 7.62], [0.946, 4.78, 6.837], [2.177, 1.953, 5.236], [1.629, 3.128, 11.773], [8.712, 1.345, 7.943], [6.576, 9.471, 10.916], [7.343, 9.203, 6.883], [6.665, 4.953, 6.342], [5.364, 4.394, 12.393], [1.139, 9.95, 5.756], [6.168, 1.417, 12.607], [3.856, 5.408, 9.567], [8.544, 0.18, 9.067], [5.803, 9.532, 7.275], [6.145, 2.661, 7.814], [0.892, 7.412, 6.495], [7.179, 6.339, 8.502], [10.136, 3.94, 14.03], [1.407, 3.735, 9.24], [9.026, 3.114, 13.229], [2.012, 0.276, 8.731], [4.918, 3.121, 5.498], [2.855, 5.228, 10.834], [10.025, 1.533, 5.654], [1.99, 1.057, 10.108], [9.975, 0.525, 11.729], [4.819, 4.189, 9.36], [3.613, 2.255, 6.009], [4.739, 6.714, 9.826], [7.326, 0.214, 10.162], [2.436, 9.202, 22.695], [9.442, 7.53, 23.826], [0.703, 5.094, 22.217], [0.673, 5.888, 20.22], [9.462, 2.215, 21.588], [0.797, 2.519, 18.405], [9.452, 4.104, 22.723], [4.107, 5.06, 18.027], [5.872, 7.398, 20.079], [7.693, 6.285, 23.953], [2.03, 4.205, 18.091], [7.784, 0.666, 21.376], [5.94, 1.138, 23.4], [0.995, 0.639, 12.346], [10.816, 2.667, 16.385], [6.09, 6.468, 18.274], [0.932, 0.587, 17.716], [2.334, 6.831, 18.248], [4.183, -0.197, 23.232], [7.684, -0.198, 23.244], [5.94, 7.539, 23.819], [4.346, 0.584, 17.631], [4.202, 3.214, 21.194], [0.24, 5.347, 11.047], [2.264, 1.572, 19.651], [4.195, 8.725, 24.536], [0.665, 8.461, 20.528], [9.443, 1.134, 23.416], [0.671, -0.174, 19.568], [0.584, 5.74, 18.194], [4.212, -0.09, 19.473], [4.203, 5.097, 22.216], [5.841, 3.937, 18.714], [2.442, 1.138, 23.398], [4.116, 5.871, 20.152], [2.431, 6.631, 22.019], [7.546, 4.926, 18.347], [4.141, 0.69, 21.41], [2.475, 9.378, 19.06], [7.587, 8.454, 20.506], [2.458, 2.227, 21.617], [5.953, 4.111, 22.712], [9.809, 1.627, 19.564], [0.682, -0.2, 23.243], [5.933, 6.63, 22.013], [4.192, 6.283, 23.956], [7.949, 5.55, 16.333], [0.688, 8.72, 24.544], [7.256, 9.968, 14.802], [7.533, -0.131, 19.444], [7.682, 8.723, 24.544], [7.404, 0.54, 17.59], [2.452, 4.108, 22.714], [0.693, 6.279, 23.962], [7.709, 3.193, 21.15], [7.708, 5.095, 22.215], [0.711, 3.256, 21.119], [5.917, 1.345, 19.651], [7.603, 3.183, 17.021], [5.942, 9.203, 22.684], [5.795, 2.059, 17.567], [4.214, 8.475, 20.568], [9.269, 3.919, 16.06], [9.354, 7.571, 20.18], [5.946, 2.237, 21.6], [2.439, 7.534, 23.824], [4.144, 6.034, 16.307], [4.316, 3.431, 16.835], [0.675, 0.656, 21.46], [9.446, 6.627, 22.018], [9.436, 9.198, 22.698], [2.476, 7.517, 20.164], [9.36, 9.488, 19.005], [2.233, 4.068, 15.176], [2.859, 8.734, 16.58], [5.88, 9.21, 18.91], [9.724, 4.157, 18.192], [5.695, 1.778, 15.446], [7.75, 5.784, 20.256], [1.786, 6.812, 14.028], [9.34, 6.826, 18.334], [10.746, 5.583, 16.076], [5.87, 4.507, 14.959], [8.316, 2.339, 14.521], [9.613, 0.268, 16.12], [6.82, 1.075, 14.338], [3.236, 7.674, 12.115], [7.391, 8.086, 16.671], [7.254, 8.704, 12.166], [0.205, 7.001, 14.789]]}, "run_times": ["melt and quench of 2 cells with the learned potential PET-MAD, 64 runs (162 atoms): 2,388 to 5,431 s each on 4 vCPUs (AMD EPYC, Intel Xeon).", "r²SCAN relaxation, 127 runs (162 atoms): 102 to 823 s each on 16 vCPUs (AMD EPYC, Intel Xeon).", "HSE06 single point, 4 runs (162 atoms): 502 to 1,070 s each on 16 vCPUs (AMD EPYC, Intel Xeon)."]}